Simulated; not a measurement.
{"formula": "Mg8Zr", "space_group": "I4/mmm", "property": "Bader charges", "method": {"name": "r²SCAN, with Bader's analysis of the density", "program": "our DFT code", "known_error": "In our tests on over 100 crystals, our DFT code's and VASP's mean charges of an element differed by 0.01 e in the median, and by about 0.3 e at most, in perchlorates, where our DFT code's match a calculation with all the electrons."}, "notes": ["Sites are numbered by element in the order of the structure's list, and are given only where an element's atoms differ by 0.05 e or more.", "A Bader charge is not an oxidation state: in a salt it's usually smaller, and in an alloy it also counts how the atoms share the space.", "Our own script averages the atoms' charges, and gives any maximum of the density on a bond between two like atoms of a non-metal or metalloid to those atoms.", "Electrons between the atoms, as in an electride, count as an atom's unless the density has a maximum there."], "structure": {"cell": {"a": 10.61, "c": 3.56}, "sites": [["Mg", "8h", 0.3331, 0.3331, 0], ["Mg", "8i", 0.3282, 0, 0], ["Zr", "2a", 0, 0, 0]], "relaxed_in": "r²SCAN", "starting_structure": "a calculated one from the Alexandria database"}, "values": {"mean_charges_e": {"Mg": 0.51, "Zr": -4.1}, "charges_of_unlike_sites_e": {"Mg1": 0.79, "Mg2": 0.23}, "mean_basin_volumes_Å3": {"Mg": 17.0, "Zr": 64.3}}, "ground_state": {"method": "r²SCAN", "program": "our DFT code", "energy_above_hull_meV_per_atom": 48, "magnetic_order": "none"}, "run_times": {"this_property": ["Our DFT code, r²SCAN single point with Bader charges (9 atoms, 648 k-points): 85 s on 4 vCPUs (AMD EPYC)."]}}